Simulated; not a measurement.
{"formula": "Ra3U4O12", "space_group": "C2/m", "property": "orbital make-up of the electronic states", "method": {"name": "r²SCAN+U (U = 1 eV on uranium), with Löwdin's projections of the states", "program": "dft", "known_error": "We haven't tested it with a U on an f shell, and without a U another choice of orbitals often changes a share by 10 to 60% of itself, and typically moves a centre by 0.1 eV, or by 0.3 for an early metal's d and 0.7 for a metal's p."}, "notes": ["The DFT code projects the states on free atoms' orbitals, made orthogonal by Löwdin's method, and our own script averages over energy, so counts and shares are approximate.", "A shell's centre is the mean energy of the middle 80% of its filled states, over all its element's atoms, and its marks are the means around their 10% and 90% points. Its count includes its share of the bonds, so a formally empty shell has one too.", "What a shell has below the lowest energy that is counted, as in the 2s bands of N, O and F, is left out, so its count can be short.", "Energies are from the valence-band top, and states are counted down to −12 eV. A shell may have gaps between its marks, so its centre is a mean and needn't be a level. Weight in a distant band can pull a mark far out, and the centre too.", "The U lowers the filled states of the shell that it acts on and raises the empty ones, so these figures depend on its size.", "In reality the 5f states of U are much changed by spin–orbit coupling and by correlation, which are left out, so their figures are only a rough guide.", "The shares of the highest filled and the lowest empty state are means over any states that are degenerate with them. Those within 0.3 eV can differ, since a flatter band nearby can outweigh that state.", "The rest of the states lies in shells that aren't named, such as most elements' outer s, or in no orbital, as between the atoms. Most metals' empty p shells aren't projected on, so their neighbours' counts and shares take in part of that weight.", "The empty d shell of Ra is projected on for the shares, and not for the counts.", "The d shells of Ra and U are wide enough to take in part of the neighbours' states, so their weight in the filled states can be too high.", "The remaining notes are on the crystal's structure and ground state.", "Nearly all the compounds of Ra from which the hull is built are copies of like elements' compounds, so a missing competing phase is likelier than usual.", "The ground state's moments on uranium are the spins alone, without the orbital moments that spin–orbit coupling brings. The real moments on uranium, and their order, may be quite different, or they may vanish.", "In our tests on UO₂, CeO₂ and CeF₃, the gap in r²SCAN+U was about 1 to 3 eV too narrow (against the measured gaps in Chen and Kaltsoyannis, J. Phys. Chem. C 126, 11426, 2022; Lukens et al., Chemical Science, 2023; and Itoh et al., Journal of Luminescence, 2009).", "With spin–orbit coupling a gap in r²SCAN+U is usually too narrow, so it needn't be nearer the real one than the gap without.", "r²SCAN+U can choose the wrong magnetic order, or give one to a crystal that really has none.", "With a U, an order of the f orbitals can distort a crystal far more than it really does."], "caution": "The crystal's structure or ground state is in some doubt; see the notes after the results.", "values": {"filled_shells": {"U 6d": {"electrons_per_atom": 1.6, "centre_eV": -4.98, "lower_mark_eV": -7.3, "upper_mark_eV": -4.0}, "U 5f": {"electrons_per_atom": 2.7, "centre_eV": -2.05, "lower_mark_eV": -4.4, "upper_mark_eV": -0.1}, "O 2p": {"electrons_per_atom": 4.8, "centre_eV": -4.05, "lower_mark_eV": -5.5, "upper_mark_eV": -2.9}}, "shares_within_0.3_eV_of_the_valence_band_top_percent": {"U 5f": 91, "O 2p": 7, "U 6d": 1, "Ra 6d": 1, "the rest": 1}, "shares_within_0.3_eV_of_the_conduction_band_bottom_percent": {"U 5f": 88, "O 2p": 5, "U 6d": 2, "Ra 6d": 2, "the rest": 2}, "shares_of_the_highest_filled_state_percent": {"U 5f": 90, "O 2p": 8, "Ra 6d": 1, "the rest": 1}, "shares_of_the_lowest_empty_state_percent": {"U 5f": 87, "Ra 6d": 5, "O 2p": 5, "the rest": 3}}, "structure": {"cell": {"a": 12.416, "b": 8.818, "c": 8.848, "beta": 134.55}, "sites": [["Ra", "2a", 0, 0, 0], ["Ra", "2b", 0, 0.5, 0], ["Ra", "2c", 0, 0, 0.5], ["U", "4e", 0.25, 0.25, 0], ["U", "4f", 0.25, 0.25, 0.5], ["O", "4i", 0.2369, 0, 0.4972], ["O", "4i", 0.2418, 0, 0.9862], ["O", "8j", 0.0078, 0.2404, 0.7698], ["O", "8j", 0.2405, 0.2622, 0.2329]], "relaxed_in": "r²SCAN+U (U = 1 eV on uranium)", "starting_structure": "a guess, made by putting other elements into another crystal's structure, with its cell estimated from like compounds, by learned potentials and a fit to DFT's volumes"}, "ground_state": {"method": "r²SCAN+U", "program": "dft", "energy_above_hull_meV_per_atom": 38, "magnetic_order": "antiferromagnetic"}, "notes_on_the_results": {"notes": ["The remaining notes are on the crystal's structure and ground state.", "The crystal's structure is within 0.1 Å of space group Fmmm.", "The crystal's relaxation began in space group Im-3 with 19 atoms in the primitive cell, and didn't keep that symmetry.", "The electrons with a U may settle in several states, and this is the lowest that a search found in this cell.", "The ground state's band edges weren't searched for again with spin–orbit coupling, so its gap with that may be too wide."]}, "run_times": {"this_property": ["r²SCAN+U single point with density of states, 2 runs (38 atoms, 3×3×3 k-mesh, 7×7×7 k-mesh for the density of states, spin-polarised): 17 to 21 min each on 16 vCPUs (Intel Xeon).", "Of these, the runs added for the analysis of the shells (methods run: r²SCAN+U) used 5.6 vCPU-hours.", "Of these, the runs added for the analysis of the band edges (methods run: r²SCAN+U) used 4.6 vCPU-hours.", "A calculation may also rest on runs that weren't added for it."]}}